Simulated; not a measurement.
{"formula": "Mg5Te4Se", "space_group": "P3m1", "property": "point defect", "of": {"defect": "Se vacancy", "site": ["Se", "1b", "1/3", "2/3", 0.0175]}, "method": {"name": "r²SCAN+rVV10 supercell at one k-point, searched from several starting structures in PBEsol, corrected for its size, and set against HSE06's band edges", "program": "VASP 6.6.1, with our DFT code for the band edges and the permittivity, and pydefect 0.10.1 for the correction", "known_error": "Seven anion vacancies' levels were 0.6 eV from measured ones on average; formation energies were 0.5 eV off for Schottky and Frenkel pairs, nearly all in halides, and a like calculation of neutral oxygen vacancies was 0.8 eV off."}, "notes": ["The remaining notes are on the crystal's structure and ground state.", "The gap in r²SCAN+rVV10 is typically 20 to 30% too narrow, by our tests.", "With spin–orbit coupling a gap in r²SCAN+rVV10 is usually too narrow, so it needn't be nearer the real one than the gap without."], "caution": "Some of these results are doubtful; see the notes after them.", "values": {"host_band_gap_eV": 2.71, "stable_charges": [2, 0], "transition_levels": [{"charges": "+2/0", "above_valence_band_eV": 1.53, "below_conduction_band_eV": 1.18}], "formation_energy_with_fermi_level_at_valence_band_top_eV": {"+2": -1.61, "+1": 0.11, "0": 1.46, "-1": 4.3, "-2": 7.49}, "formation_energy_with_fermi_level_in_mid_gap_eV": 1.1, "growth_for_these_energies": {"favours_the_defect": "most", "chemical_potentials_from_elements_at_0_K_eV": {"Se": -2.95}, "in_equilibrium_with": ["the phases into which the crystal would decompose, in its place", "elemental Mg", "solid MgTe from the Materials Project"]}, "opposite_growth": {"chemical_potentials_from_elements_at_0_K_eV": {"Se": -0.98}, "in_equilibrium_with": ["the phases into which the crystal would decompose, in its place", "solid MgSe from the Materials Project", "solid MgTe₂ from the Materials Project"], "adds_to_formation_energy_eV": 1.97}, "capture_of_a_carrier": {"charge_before": 1, "captures": "electron", "zero_phonon_line_eV": 1.37, "relaxation_energy_eV": 1.66, "mean_phonon_energy_meV": null, "huang_rhys_factor": null, "classical_barrier_to_nonradiative_capture_eV": null, "emission_peak_if_radiative_eV": null, "emission_width_at_300_K_eV": null}}, "structure": {"cell": {"a": 4.49, "c": 36.491}, "sites": [["Mg", "1a", 0, 0, 0], ["Mg", "1a", 0, 0, 0.1911], ["Mg", "1a", 0, 0, 0.3821], ["Mg", "1a", 0, 0, 0.5881], ["Mg", "1a", 0, 0, 0.794], ["Mg", "1b", "1/3", "2/3", 0.0878], ["Mg", "1b", "1/3", "2/3", 0.2788], ["Mg", "1b", "1/3", "2/3", 0.4851], ["Mg", "1b", "1/3", "2/3", 0.691], ["Mg", "1b", "1/3", "2/3", 0.897], ["Te", "1a", 0, 0, 0.1145], ["Te", "1a", 0, 0, 0.3056], ["Te", "1a", 0, 0, 0.5115], ["Te", "1a", 0, 0, 0.7175], ["Te", "1a", 0, 0, 0.9234], ["Te", "1b", "1/3", "2/3", 0.4085], ["Te", "1b", "1/3", "2/3", 0.6145], ["Te", "1b", "1/3", "2/3", 0.8205], ["Se", "1b", "1/3", "2/3", 0.0175], ["Se", "1b", "1/3", "2/3", 0.2086]], "relaxed_in": "r²SCAN+rVV10", "starting_structure": "a calculated one from the Alexandria database"}, "ground_state": {"method": "r²SCAN+rVV10", "program": "our DFT code", "energy_above_hull_meV_per_atom": 19, "magnetic_order": "none"}, "notes_on_the_results": {"notes": ["Charges from +2 to −2 were calculated, in a supercell of 80 atoms whose images lie 9.0 Å apart. There, at one mean-value k-point, away from Γ, VASP relaxed 15 defect structures with PBEsol, and then, with r²SCAN+rVV10, the best at each charge that the defect held. A relaxation stops, often at its first step in the second functional, once it is predicted to gain under 4 meV more in the first or 8 meV in the second, and that gain is counted. One that runs out of steps may have up to 50 meV left. The size correction (after Kumagai and Oba) uses a static permittivity taken as 7.1 to 7.6 by axis. In our DFT code's perturbation theory with r²SCAN a polar vibration is too near zero in frequency to fix the permittivity, and that vibration is taken as real and very soft. Of two sites it is on the one that is lowest at a charge of +2, by 0.40 eV in PBEsol. Its other charges were started only there, and on another site its levels may differ.", "Aligned by the mean electrostatic potential, HSE06's valence-band top lies 0.28 eV below r²SCAN+rVV10's, and its conduction-band bottom 0.02 eV above r²SCAN+rVV10's, whose gap is 2.41 eV with the supercell's settings. These values leave out spin–orbit coupling, which narrows the ground state's gap by 0.26 eV. Unless it is said below, a deep level stays put while those edges move, so its depth changes by that edge's shift.", "The level (+2/0) takes more than one electron at once (negative U), and there the charge +1 lies 0.19 eV higher. No negative state was found to be stable in the gap (though the crossing (0/−1) lies only 0.13 eV inside the conduction band).", "At a charge of +2, one Mg atom nearby moves 1.6 Å away from the site, and then has 1 Se at 2.68 Å and 3 Te at 2.70 Å. At a charge of 0, its 4 nearest Mg (at first 2.56 to 2.67 Å away) move by up to 0.1 Å outwards and 0.6 Å inwards.", "These energies put the crystal 19 meV per atom above its competing phases of other formulas, which is within the functional's error, so it is taken as level with them, which narrows the chemical potentials' range or fixes them.", "At a charge of +1 the defect can capture an electron from the conduction-band bottom, which frees 1.37 eV. The atoms then rearrange, by 16.4 amu^½ Å in mass-weighted distance, and give 1.66 eV to phonons, which is more than that, so it gives off no light. An atom moves by 1.5 Å or more, so that distance is too long if a like site lies nearer. By the forces that set off that motion, the phonons' mean energy is 16 meV, and so the Huang–Rhys factor is 106. The two states' parabolas cross 0.01 eV up, which is the classical barrier to capture without light. Any error in HSE06's gap passes into these energies. This capture is at the level (+1/0), 1.35 eV above the valence-band top and 1.37 eV below the conduction-band bottom. That isn't among the levels above, since the state at a charge of +1 misses being stable by 0.19 eV where it comes nearest. In that state, with one unpaired electron and 76% of the atoms' spin on three Se and three Mg, one Mg atom nearby moves 1.5 Å away from the site, and then has 3 Te at 2.71 Å and 1 Se at 2.79 Å, while 3 other Mg atoms move 0.8 Å away from the site. One pair of parabolas doesn't describe so long a move, so the phonons' energy, the Huang–Rhys factor and the barrier can't be trusted. In our tests in GaN, this method's emission peaks were 0.15 to 0.9 eV too low.", "With the Fermi level less than 0.81 eV above the valence-band top its energy is below zero, so it would form until it had pushed the Fermi level back.", "At a charge of −2, where it isn't stable, the last carriers may be the band's own, which only so small a cell holds near the defect. Only the nearest neighbours are listed, so longer bonds may be left out. HSE06 often makes so wide a gap too narrow, by a few tenths of an eV or, in the widest, by over 2 eV, so levels may lie further from one edge or both than is given, and one just inside the true gap may be missed. The edges' error also passes into the formation energies of charged states, and of those with a shallow or localised carrier."]}, "run_times": {"this_property": ["Our DFT code, r²SCAN single point, 2 runs (20 atoms): 13 s (25 k-points) and 37 s (81 k-points) on 4 vCPUs (AMD EPYC).", "Our DFT code, r²SCAN single point with band energies (20 atoms, 25 k-points, bands at 26 k-points): 18 s on 16 vCPUs (AMD EPYC).", "Our DFT code, r²SCAN single point with band energies, 2 runs (20 atoms): 23 s (25 k-points, bands at 6 k-points) and 27 s (49 k-points, bands at 4 k-points) on 4 vCPUs (AMD EPYC).", "Our DFT code, HSE06 single point (20 atoms, 25 k-points): 1.9 min on 16 vCPUs (AMD EPYC).", "Our DFT code, r²SCAN DFPT Γ-point phonons, permittivity and Born charges with their ground state (20 atoms, 36 k-points, further k-points of its own for the field's response): 3.6 min on 16 vCPUs (AMD EPYC).", "pydefect, finite-size charge corrections, 16 runs: 2 to 3 s each on 4 vCPUs, summing to 42 s.", "Its runs, timed or not, include those on the perfect crystal, and any on an element, but not those behind its hull of competing phases."]}}